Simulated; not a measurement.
{"formula": "LaGaBr", "space_group": "P-3m1", "property": "relaxed structure and formation energy", "method": {"name": "r²SCAN+rVV10", "program": "dft", "known_error": "On layered crystals in our tests, it missed measured formation enthalpies by 0.08 eV per atom and volumes by 1.9% on average. Its competing phases and elements may have used any of our builds. Put on one zero, their energies agreed within 0.13 meV per atom in nine of ten, but about one magnetic run in fifty ended in another state."}, "notes": ["The hull is built from a list of measured and predicted phases of these elements, in the same method. Most of those were relaxed by a learned potential and then loosely by DFT, which in a few left the potential's cell as it was."], "caution": "Some of these results are doubtful; see the notes after them.", "values": {"formation_energy_eV_per_atom": -1.509, "energy_above_hull_meV_per_atom": 0, "cohesive_energy_eV_per_atom": 4.42, "band_gap_eV": 0.0, "states_at_fermi_level_per_eV_per_atom": 0.13, "unenhanced_sommerfeld_coefficient_mJ_per_K2_per_mol_of_atoms": 0.31, "density_g_per_cm3": 5.47, "volume_Å3_per_atom": 29.18, "magnetic_order": "none", "dimensions_of_bonding": 2, "is_polar": false, "nearest_neighbours_Å": {"Ga–Ga": 2.56, "La–Br": 3.08, "La–Ga": 3.08}, "neighbours": {"La": "3 Ga at 3.08 Å and 3 Br at 3.08 Å", "Ga": "3 Ga at 2.56 Å and 3 La at 3.08 Å", "Br": "3 La at 3.08 Å [BrLa₃ trigonal pyramid]"}, "lowest_mixture_of_other_formulas": [{"formula": "La4Ga5Br2", "space_group": "Cmmm", "share_of_atoms": 0.733, "formation_energy_eV_per_atom": -1.211, "structure_is_by_analogy": true}, {"formula": "LaBr3", "space_group": "P6_3/m", "share_of_atoms": 0.267, "formation_energy_eV_per_atom": -2.301, "structure_is_from": "the Materials Project"}], "energy_above_that_mixture_meV_per_atom": -8}, "structure": {"cell": {"a": 4.28, "c": 11.038}, "sites": [["La", "2c", 0, 0, 0.1963], ["Ga", "2d", "1/3", "2/3", 0.0295], ["Br", "2d", "1/3", "2/3", 0.6367]], "relaxed_in": "r²SCAN+rVV10", "before_relaxation": {"source": "a calculated one from the Alexandria database", "space_group": "P-3m1", "cell": {"a": 4.33, "c": 11.699}, "sites": [["La", "2c", 0, 0, 0.1852], ["Ga", "2d", "1/3", "2/3", 0.0285], ["Br", "2d", "1/3", "2/3", 0.6585]]}}, "notes_on_the_results": {"notes": ["DFT reaches this structure both by itself and after a learned potential has taken the relaxation's first steps. No distortion of lower symmetry was looked for, except any that an order of spins or orbitals brings, so the crystal may be unstable against one.", "The states at the Fermi level are averaged over about 0.1 eV. Its bands overlap so little that this average may be what gives it most of them, so they and the Sommerfeld coefficient are only rough.", "Through its 3 Br, La shares corners with 6 La (La–Br–La 88°). That count leaves out Ga.", "The strongest bonds, judged by their lengths, form layers, and the shortest contact between those is Br–Br at 3.90 Å.", "The formation energy is relative to double hcp La, α-Ga and solid Br₂.", "Another structure of this formula, one from Alexandria in space group R-3m, lies 1 meV per atom below the crystal, which counts as a tie, and has nearly the same volume.", "No lower state came from starting with parallel spins.", "It has no gap, as the valence and conduction bands overlap, by at least 0.04 eV.", "Its bands, in r²SCAN+rVV10, touch or overlap only slightly, and that functional can close a real gap."]}, "run_times": {"relaxation_and_ground_state": ["The learned potential PET-MAD, first guess at the structure, which DFT may not use (6 atoms): 17 s on 4 vCPUs (Intel Xeon).", "r²SCAN+rVV10 single point, 6 runs (6 atoms): from 7 s (288 k-points) to 13 s (243 k-points, spin-polarised, light settings) on 4 vCPUs (Intel Xeon), summing to 59 s.", "r²SCAN+rVV10 relaxation, 2 runs (6 atoms): 9 s (243 k-points, 8 steps) and 9 s (576 k-points, 3 steps) on 16 vCPUs (Intel Xeon).", "r²SCAN+rVV10 relaxation (6 atoms, 54 k-points, 6 steps): 11 s on 4 vCPUs (Intel Xeon).", "r²SCAN+rVV10 single point with band energies, 2 runs (6 atoms, 243 k-points): 6 s (bands at 139 k-points) and 13 s (bands at 450 k-points) on 16 vCPUs (Intel Xeon).", "r²SCAN+rVV10 single point with band energies (6 atoms, 243 k-points, bands at 8 k-points): 9 s on 4 vCPUs (Intel Xeon).", "Together these used 16 vCPU-minutes."]}}